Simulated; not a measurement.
{"formula": "MgInGaF6", "space_group": "P312", "property": "phonon spectrum", "method": {"name": "harmonic phonons by finite displacements in r²SCAN", "program": "The DFT code for the forces and phonopy 4.13 for the dynamical matrices, with our own scripts for the force constants, their interpolation and the sums", "known_error": "In our tests of r²SCAN on insulators without moments, the highest optical frequency at Γ, without any longitudinal shift, was typically 1.3% from the measured one (91 crystals) and the entropy at 298 K 1.2% (62), with nine in ten within about 6 and 4%, but one soft polar mode was 30% too low. Those tests had phonopy's usual interpolation, and not this one, which hasn't been tested against measurement. It's least sure for the softest sound waves, which it can make too stiff or too soft, and so for the displacements, above all in layers, chains or molecules."}, "notes": ["The force constants are from frozen waves at 4 distinct wavevectors, on a superlattice that is at least 10 Å across.", "The LO–TO splitting is from Born charges and ε∞ found by perturbation theory with r²SCAN.", "The optical frequencies at Γ are without the shift of the longitudinal modes.", "The sums over the modes are given whether or not the crystal survives to each temperature, and leave out anharmonicity and thermal expansion.", "An instability between the calculated wavevectors could be missed, as could a weak one to a uniform strain.", "The Debye temperature is that of a Debye spectrum with the same mean frequency, and can lie far from the usual one, which rests on the sound waves.", "The remaining notes are on the crystal's structure and ground state.", "The gap of a halide in r²SCAN is typically 25 to 35% too narrow, by our tests."], "values": {"has_imaginary_modes": false, "highest_frequency_cm-1": 560, "optical_frequencies_at_gamma_cm-1": [53, 53, 56, 132, 132, 152, 186, 189, 223, 223, 286, 286, 329, 329, 349, 349, 419, 423, 423, 424, 465, 491, 491, 519], "highest_longitudinal_frequency_at_gamma_cm-1": 559, "frequencies_at_zone_boundary_cm-1": {"M": [36, 44, 47, 57, 86, 97, 139, 149, 160, 171, 178, 222, 231, 255, 303, 325, 341, 373, 379, 404, 427, 431, 450, 459, 486, 515, 541], "L": [36, 44, 47, 47, 81, 95, 137, 152, 162, 165, 180, 222, 225, 248, 310, 326, 341, 361, 385, 414, 424, 430, 452, 459, 493, 500, 531], "A": [37, 37, 43, 43, 72, 99, 130, 130, 168, 182, 189, 226, 226, 293, 293, 328, 328, 357, 357, 418, 424, 424, 436, 483, 483, 518, 560]}, "dispersion_cm-1": {"(ζ, 0, 0)": {"ζ = 0": [0, 0, 0, 53, 56, 76, 132, 132, 152, 185, 189, 223, 228, 286, 303, 329, 329, 349, 352, 419, 423, 424, 465, 482, 491, 519, 531], "ζ = 1/4*": [23, 36, 54, 58, 63, 104, 122, 137, 149, 172, 179, 236, 239, 277, 286, 325, 336, 363, 366, 413, 424, 428, 458, 472, 489, 516, 537], "ζ = 1/2": [36, 44, 47, 57, 86, 97, 139, 149, 160, 171, 178, 222, 231, 255, 303, 325, 341, 373, 379, 404, 427, 431, 450, 459, 486, 515, 541]}, "(ζ, ζ, 0)": {"ζ = 0": [0, 0, 0, 53, 56, 76, 132, 132, 152, 185, 189, 223, 228, 286, 303, 329, 329, 349, 352, 419, 423, 424, 465, 482, 491, 519, 531], "ζ = 1/3*": [42, 49, 49, 76, 90, 106, 128, 141, 158, 166, 166, 235, 252, 259, 282, 330, 331, 377, 388, 394, 430, 432, 446, 458, 497, 516, 532], "ζ = 1/2": [36, 44, 47, 57, 86, 97, 139, 149, 160, 171, 178, 222, 231, 255, 303, 325, 341, 373, 379, 404, 427, 431, 450, 459, 486, 515, 541]}, "(0, 0, ζ)": {"ζ = 0": [0, 0, 0, 53, 53, 116, 132, 132, 162, 186, 189, 223, 223, 286, 286, 329, 329, 349, 349, 419, 423, 423, 436, 491, 491, 519, 559], "ζ = 1/4*": [21, 21, 46, 50, 51, 110, 131, 131, 164, 185, 189, 225, 225, 288, 291, 328, 329, 353, 353, 419, 423, 423, 436, 487, 488, 518, 559], "ζ = 1/2": [37, 37, 43, 43, 72, 99, 130, 130, 168, 182, 189, 226, 226, 293, 293, 328, 328, 357, 357, 418, 424, 424, 436, 483, 483, 518, 560]}}, "density_of_states": {"bin_width_cm-1": 40, "percent_of_modes": [4, 13, 5, 9, 9, 5, 5, 4, 8, 7, 11, 6, 8, 4]}, "mean_frequency_cm-1": 270, "mean_frequency_by_element_cm-1": {"Mg": 343, "In": 51, "Ga": 253, "F": 297}, "debye_temperature_of_the_mean_frequency_K": 518, "widest_gap_cm-1": 28, "branch_groups": [{"branches": 11, "range_cm-1": [0, 189], "kinetic_energy_percent": {"F": 55, "In": 27, "Ga": 13}}, {"branches": 4, "range_cm-1": [217, 310], "kinetic_energy_percent": {"F": 76, "Mg": 12, "Ga": 12}}, {"branches": 2, "range_cm-1": [325, 341], "kinetic_energy_percent": {"F": 78, "Ga": 12}}, {"branches": 10, "range_cm-1": [349, 560], "kinetic_energy_percent": {"F": 74, "Mg": 17}}], "zero_point_energy_meV_per_atom": 50.2, "vibrational_free_energy_meV_per_atom": {"50 K": 49, "100 K": 46, "200 K": 31, "298 K": 7, "600 K": -105, "1000 K": -310}, "vibrational_entropy_J_per_K_mol_atoms": {"50 K": 3.9, "100 K": 9.4, "200 K": 19.3, "298 K": 27.0, "600 K": 42.9, "1000 K": 55.3}, "isochoric_heat_capacity_J_per_K_mol_atoms": {"50 K": 5.6, "100 K": 10.7, "200 K": 17.8, "298 K": 21.0, "600 K": 23.8, "1000 K": 24.5}, "isochoric_specific_heat_at_298_K_J_per_g_K": 0.586, "mean_on_site_force_constant_N_per_m": {"Mg": 196, "In": 24, "Ga": 372, "F": 122}, "rms_displacement_along_one_axis_at_298_K_Å": {"Mg": 0.117, "In": 0.18, "Ga": 0.111, "F": 0.139}, "rms_displacement_along_one_axis_at_0_K_Å": {"Mg": 0.055, "In": 0.057, "Ga": 0.043, "F": 0.067}, "rms_displacement_by_axis_at_298_K_Å": {"Mg": {"c": 0.141, "perpendicular to c": 0.103}, "In": {"c": 0.183, "perpendicular to c": 0.178}, "Ga": {"c": 0.131, "perpendicular to c": 0.099}, "F": {"c": 0.153, "perpendicular to c": 0.131}}}, "structure": {"cell": {"a": 5.213, "c": 5.99}, "sites": [["Mg", "1a", 0, 0, 0], ["In", "1d", "1/3", "2/3", 0.5], ["Ga", "1e", "2/3", "1/3", 0], ["F", "6l", 0.3464, 0.0515, 0.823]], "relaxed_in": "r²SCAN", "starting_structure": "a calculated one from the Alexandria database"}, "ground_state": {"method": "r²SCAN", "program": "dft", "energy_above_hull_meV_per_atom": 34, "magnetic_order": "none"}, "notes_on_the_results": {"notes": ["For the interpolation, each force constant, apart from the dipoles' part, which is summed by Ewald's method, is shared among its pair's periodic images, with weights that fall as the seventh power of their distance, and the shares are then adjusted to meet Born and Huang's conditions of rotational invariance and zero stress. That leaves the modes at the superlattice's own wavevectors as they were calculated.", "The zone's boundary is listed only where a wave doubles the cell. The softest mode there has 86% of its kinetic energy on In and 11% on F. In moves furthest.", "The dispersion's lines are in the reciprocal axes of the conventional cell, and run from Γ up to the wave that doubles the primitive cell. A point with * is interpolated, which is least sure for the lowest branches, and can make a real mode imaginary, or an imaginary one real. At ζ = 0 the longitudinal modes have their shift for that direction."]}, "run_times": {"this_property": ["r²SCAN single point, 47 runs: from 11 s (9 atoms, 96 k-points) to 33 s (18 atoms, 48 k-points) on 4 vCPUs (AMD EPYC), summing to 18 min.", "r²SCAN DFPT permittivity and Born charges with their ground state (9 atoms, 81 k-points, further k-points of its own for the field's response): 25 s on 4 vCPUs (AMD EPYC).", "phonopy, phonon spectrum and thermal properties from given force constants (9 atoms): 2 s on 4 vCPUs (AMD EPYC).", "phonopy, phonon spectrum and thermal properties from given force constants (9 atoms): 9 s on 1 vCPU (Intel Xeon).", "phonopy, phonon density of states from given force constants (9 atoms): 4 s on 1 vCPU (Intel Xeon).", "phonopy, phonon dispersion from given force constants (9 atoms): 1 s on 1 vCPU (Intel Xeon).", "Together these used 74 vCPU-minutes."]}}